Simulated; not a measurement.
{"property": "core-level binding energies and their shifts (XPS)", "surface": "bare MgO(100)", "species": "AlMe3 (trimethylaluminium), adsorbed whole. Its Al is bonded to 1 O of the surface; 1 of its C is bonded to 1 Mg of the surface.", "structure_from": "r²SCAN+rVV10 in our DFT code relaxed it, after a search with a learned potential. It's the lowest structure found in which the adsorbate stays whole, and its reactions, which may lead lower, weren't searched for. In that functional it lies at -2.03 eV from the clean slab and the free adsorbate.", "series": ["Core levels after adsorption of the methylaluminium chlorides on bare MgO(100), changing the number of Cl", "Core levels after adsorption of compounds of Al on bare MgO(100), changing the ligands", "Core levels after adsorption of the compounds MMe3 on bare MgO(100), changing the central atom M", "Core levels after adsorption of AlMe3 on bare oxides, changing the oxide"], "slab": "The slab was cut from the bulk crystal, with 3 planes, of which the lowest is held. Its back is bare and relaxed. Here its cell has 48 Mg, 48 O, Al, 3 C and 9 H in all, on 1.41 nm², which makes 0.71 of the added species per nm².", "definition": "A binding energy is the energy that takes one electron out of that atom's core shell, with the other electrons relaxed and the nuclei held, as in the main line of an X-ray photoelectron spectrum (XPS). It counts from the clean face's vacuum level, with the substrate's own lines held where they are on the clean face, as spectra are aligned in practice. A measured spectrum counts from the sample's Fermi level, and so lies several eV lower, so it's the distances between the lines here, the substrate's included, that compare with one. A shift is this line less the other, so that a positive one is a higher binding energy. Its initial-state part is the change in the depth of the shell's Kohn–Sham level without a hole, and its final-state part is the rest, which is negative where the hole is better screened. Satellites, multiplets and vibrations are left out.", "method": "Plane-wave PAW DFT in VASP 6.6.1, in r²SCAN, HSE06 and PBEsol, all on that one structure, with a cutoff of 450 eV, real-space projectors, Gaussian smearing of 0.05 eV, the Γ point, and the Coulomb kernel cut off across the vacuum. The PAW files are Mg_GW, O, Al_GW, C and H. Each energy is the difference of two self-consistent total energies, with and without the hole (ΔSCF). The hole is spherical and has no spin, and the rest of the core is frozen. The runs have no spin. The electron leaves the slab. Our own classical correction turns the thin slab, with a hole in every cell, into a thick solid with one hole. It treats the hole as a charge in a layered dielectric (after Komsa and Pasquarello, Phys. Rev. Lett. 110, 095505, 2013), whose permittivity is the slab's own answer to a field in r²SCAN. With a hole the bands' fillings are held, with few or no empty bands, so VASP's warnings of too few bands and of their order are expected. The energy is minimised until a step gains under 3 meV, or for at most 16 steps (twice, if those still gain over 30), in PBEsol from the ground state's orbitals, and then in each other functional from the last one's. That aims at the state which grows out of the ground state, though where the hole pulls an empty level down, electrons can drift into it. Charges are Bader's, from critic2, and count the hole's own. They're only a rough guide to a shift, since a hole makes its atom's basin swell, and the border between two atoms of one element moves easily. So a species' gain of Bader electrons overstates what the hole draws from the slab, most of all where its atom is bonded to the surface. A bond here is a distance within about 0.4 Å of the sum of two covalent radii.", "scale": "The calculation gives only differences, so each functional is made to match one measured line of each element, which no shift depends on: Al 2p3/2 at 72.7 eV from the Fermi level in aluminium (as given by Preobrajenski et al., 2021), with HSE06 made to match r²SCAN on AlCl3 gas instead; C 1s at 290.84 eV in CH4 gas (as given by Wang and Chong, 2025); Mg 2p3/2 at 49.5 eV from the Fermi level in magnesium (as given by the X-Ray Data Booklet), with HSE06 made to match r²SCAN on MgCp2 gas instead; O 1s at 539.9 eV in H2O gas (as given by Ozaki et al., 2016). ", "known_errors": "Our lab check was on OH, water and small molecules on oxides, half of them on TiO₂. r²SCAN missed 14 measured shifts between two lines of one element in one sample by 0.30 eV on average, or 11% of their mean size (HSE06 by 0.31 eV and PBEsol by 0.29 eV), and by 1.1 at most, and had the right sign in 14 of the 14 of 0.2 eV or more. It missed 4 distances between lines of unlike elements by 0.34 eV on average, or 0.16% (HSE06 by 0.26 eV and PBEsol by 0.53 eV), and by 0.5 at most. That met our own marks. It had no case like this one, with such a species on this sort of substrate, so these values' errors may be larger. The scale of Al and Mg is set in a metallic crystal, and carries over to other materials less well. On such scales r²SCAN's binding energies of gases were off from measurements by -0.1 to +0.1 eV for Sn, -1.2 to -0.3 eV for Ti, -1.1 to -0.3 eV for Cr, +0.3 to +0.4 eV for Fe and +0.2 to +0.9 eV for Co (at most 0.3%), and no other element was tested. A distance between such a line and another element's has that error too, and shifts between like compounds should be surer. On the molecules by which we chose the PAW files, r²SCAN's shifts differed on average from those of all-electron PySCF, whose whole core relaxes, by 0.15 eV for Al (6%; 6 molecules; 0.09 eV in the final-state part alone), 0.05 eV for C (1%; 10 molecules; 0.03 eV in the final-state part alone), 0.29 eV for Mg (12%; 4 molecules; 0.07 eV in the final-state part alone) and 0.03 eV for O (2%; 8 molecules; 0.05 eV in the final-state part alone). In tests on a few insulators and semiconductors, a line moved by 0.03 eV on average and 0.16 at most with the holes twice as far apart, at the same coverage (21 holes, in PBEsol); by 0.03 eV on average and 0.10 at most with a thicker slab (9 holes, in PBEsol); by 0.01 eV on average and 0.08 at most with a finer k-mesh (15 holes, in PBEsol); by 0.03 eV on average and 0.13 at most with a cutoff of 600 eV and exact projectors (9 holes, in r²SCAN). Between our thin slabs of one compound, the distance of the substrate's own lines from each other varies by up to about 0.4 eV (0.7 in SrTiO₃). No shift of a surface species from a free molecule was checked against measurements, and such a one also has the error of the face's vacuum level. The lines are for this coverage, and include the field of the species in the other cells. In three PBEsol tests outside metals, a quarter of the coverage moved a line by 0.14 to 0.37 eV, or 14 to 27% of the species' change to the vacuum level. A line also depends on its structure: bonds 0.02 Å shorter moved one molecule's Hf 4f by 0.22 eV.", "substrate": {"about": "Its own lines are of a hole on one atom near the clean slab's middle, which is only 2 Å under its outermost atoms, moved by their initial-state shifts to the mean of that element's atoms there.", "binding_energy_eV": {"Mg 2p3/2": {"r²SCAN": 53.14, "HSE06": 53.14, "PBEsol": 53.01}, "O 1s": {"r²SCAN": 533.87, "HSE06": 533.69, "PBEsol": 534.04}}, "electronic_permittivity_in_the_slab's_middle_in_r²SCAN": 3.1, "change_of_the_vacuum_level_from_the_clean_face's_in_r²SCAN_eV": 0.48}, "lines": [{"line": "Al 2p3/2", "atom": "Al1", "which_is": "Al in AlMe3, bonded to 3 C, and to O of the surface", "atoms_like_it_with_itself": 1, "bond_lengths_ang": {"C": [1.99, 2.0, 2.01], "surface O": [1.86]}, "height_over_the_clean_face's_outermost_heavy_atom_ang": 2.1, "binding_energy_eV": {"r²SCAN": 76.88, "HSE06": 76.75, "PBEsol": 76.81}, "shifts": [{"from": "free AlMe3's Al bonded to 3 C", "eV": {"r²SCAN": -2.46, "HSE06": -2.55, "PBEsol": -2.51}, "initial-state_part_in_r²SCAN_eV": -1.22, "final-state_part_in_r²SCAN_eV": -1.24}], "in_r²SCAN": {"bader_charge_without_and_with_the_hole_e": [2.32, 2.42], "species'_gain_of_bader_electrons_with_the_hole": 0.2, "correction_for_the_hole's_images_already_included_eV": 2.19}}, {"line": "C 1s", "atom": "C2", "which_is": "C in AlMe3, bonded to 3 H and Al, and to Mg of the surface", "atoms_like_it_with_itself": 1, "bond_lengths_ang": {"H": [1.09, 1.09, 1.1], "Al": [2.01], "surface Mg": [2.53]}, "height_over_the_clean_face's_outermost_heavy_atom_ang": 2.6, "binding_energy_eV": {"r²SCAN": 287.76, "HSE06": 287.74, "PBEsol": 287.85}, "shifts": [{"from": "free AlMe3's C bonded to 3 H and Al", "eV": {"r²SCAN": -1.69, "HSE06": -1.74, "PBEsol": -1.69}, "initial-state_part_in_r²SCAN_eV": -0.63, "final-state_part_in_r²SCAN_eV": -1.06}], "in_r²SCAN": {"bader_charge_without_and_with_the_hole_e": [-0.77, -1.42], "species'_gain_of_bader_electrons_with_the_hole": 0.11, "correction_for_the_hole's_images_already_included_eV": 2.23}}, {"line": "C 1s", "atom": "C3", "which_is": "C in AlMe3, bonded to 3 H and Al", "atoms_like_it_with_itself": 2, "bond_lengths_ang": {"H": [1.09, 1.1, 1.1], "Al": [1.99]}, "height_over_the_clean_face's_outermost_heavy_atom_ang": 2.8, "binding_energy_eV": {"r²SCAN": 287.81, "HSE06": 287.79, "PBEsol": 287.88}, "shifts": [{"from": "free AlMe3's C bonded to 3 H and Al", "eV": {"r²SCAN": -1.65, "HSE06": -1.69, "PBEsol": -1.66}, "initial-state_part_in_r²SCAN_eV": -0.62, "final-state_part_in_r²SCAN_eV": -1.03}], "in_r²SCAN": {"bader_charge_without_and_with_the_hole_e": [-0.74, -1.35], "species'_gain_of_bader_electrons_with_the_hole": 0.1, "correction_for_the_hole's_images_already_included_eV": 2.26}}, {"line": "Mg 2p3/2", "atom": "Mg4", "which_is": "surface Mg bonded to 5 O, and to C of the species", "atoms_like_it_with_itself": 1, "bond_lengths_ang": {"O": [2.03, 2.11, 2.11, 2.14, 2.21], "species C": [2.53]}, "height_over_the_clean_face's_outermost_heavy_atom_ang": 0.0, "binding_energy_eV": {"r²SCAN": 53.82, "HSE06": 53.86, "PBEsol": 53.65}, "shifts": [{"from": "the substrate's own line", "eV": {"r²SCAN": 0.68, "HSE06": 0.71, "PBEsol": 0.65}, "initial-state_part_in_r²SCAN_eV": 0.53, "final-state_part_in_r²SCAN_eV": 0.15}], "in_r²SCAN": {"bader_charge_without_and_with_the_hole_e": [1.68, 2.26], "correction_for_the_hole's_images_already_included_eV": 1.96}}, {"line": "O 1s", "atom": "O5", "which_is": "surface O bonded to 5 Mg, and to Al of the species", "atoms_like_it_with_itself": 1, "bond_lengths_ang": {"Mg": [2.18, 2.18, 2.19, 2.21, 2.37], "species Al": [1.86]}, "height_over_the_clean_face's_outermost_heavy_atom_ang": 0.2, "binding_energy_eV": {"r²SCAN": 534.78, "HSE06": 534.61, "PBEsol": 534.86}, "shifts": [{"from": "the substrate's own line", "eV": {"r²SCAN": 0.91, "HSE06": 0.92, "PBEsol": 0.82}, "initial-state_part_in_r²SCAN_eV": 1.03, "final-state_part_in_r²SCAN_eV": -0.12}], "in_r²SCAN": {"bader_charge_without_and_with_the_hole_e": [-1.72, -0.99], "correction_for_the_hole's_images_already_included_eV": 2.01}}], "agreement_of_the_functionals": {"shifts_whose_sign_they_agree_on": 5, "shifts_whose_sign_they_disagree_on": 0, "their_mean_span": "0.07 eV, or 5% of the shifts' mean size"}, "clean_face's_top_atoms'_binding_energies_in_r²SCAN_eV": ["O bonded to 5 Mg, 0.0 Å deep: 533.71", "Mg bonded to 5 O, 0.0 Å deep: 53.87"], "structure": {"about": "In Å, with z along the outward normal. The atoms with lines are numbered, and the rest of the species and the slab's nearest atoms follow.", "cell_ang": [[11.866, 0.0, 0.0], [0.0, 11.866, 0.0], [0.0, 0.0, 19.0]], "atoms": ["Al1 0.00 0.00 0.00", "C2 1.45 -1.29 0.50", "C3 0.49 1.79 0.73", "Mg4 1.43 -1.37 -2.03", "O5 -0.12 0.19 -1.84", "C -1.74 -0.74 0.64", "H -2.58 -0.05 0.59", "H -1.56 -0.96 1.70", "H -2.11 -1.70 0.24", "H 1.38 -2.36 0.26", "H 1.29 -1.25 1.59", "H 2.49 -0.98 0.35", "H 1.43 2.23 0.37", "H -0.27 2.56 0.62", "H 0.65 1.64 1.80", "O 2.87 -2.80 -2.10", "O 2.85 0.20 -2.09", "O -0.13 -2.79 -2.09", "O 1.35 -1.28 -4.16", "Mg 1.40 1.73 -2.07", "Mg -1.67 -1.34 -2.05", "Mg -1.65 1.72 -2.11", "Mg -0.12 0.18 -4.21", "O -3.10 0.20 -2.11", "O -3.11 -2.79 -2.08", "O -0.13 3.16 -2.11", "Mg 1.36 -4.28 -2.12", "Mg 4.34 -1.30 -2.12", "Mg 2.85 -2.78 -4.20", "O 2.85 3.17 -2.08", "Mg 2.84 0.19 -4.18", "Mg -0.12 -2.78 -4.18", "O 1.34 1.66 -4.17", "O -1.59 -1.28 -4.16", "O -1.59 1.66 -4.18", "Mg -4.58 -1.29 -2.11", "Mg 1.36 4.65 -2.11", "Mg -1.61 -4.27 -2.12"]}, "run_times": ["the ground state of a slab in VASP, in PBEsol and then r²SCAN and then HSE06, with its answer to a field (109 atoms): 761 s on 16 vCPUs (AMD EPYC).", "a core hole of a slab in VASP, in PBEsol and then r²SCAN and then HSE06, 5 runs (109 atoms): 365 to 430 s each on 16 vCPUs (AMD EPYC, Intel Xeon)."]}